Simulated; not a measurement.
{"series": "HfCp2* + H* → Hf(Cp)* + CpH* (CpH is cyclopentadiene, C5H6) (Cp is cyclopentadienyl, C5H5), on the clean faces of conductors", "what_changes": "the face", "about": "These values are gathered from the members' own records, and the series may have further members that aren't given here. A pair of members is compared in the methods that have both. The methods disagree on it if two put it in opposite orders, each by more than any stated margin, and it's otherwise too close to tell if one is within that margin. Signs are counted likewise. A percentage is null where the mean size is within the margin. Agreement between methods doesn't show that they're right.", "quantities": [{"quantity": "the reaction's energy, in eV", "methods_and_checks": ["Plane-wave PAW DFT. rev-vdW-DF2 made the structures and vibrations, from starts that learned potentials proposed, and r²SCAN+rVV10, optB88-vdW and RPBE are single points on those structures. optB88-vdW is close kin to rev-vdW-DF2, so their agreement shows little, and RPBE has no dispersion, so it binds large fragments too weakly. A star marks what is adsorbed. Each fragment is alone in its cell on a clean face, where a film that grows is crowded and rough. Energies are electronic, with no zero-point energy unless they say so. Against 9 binding energies of H, O and small molecules on Ru, Rh and Ir, derived from measurements, the mean absolute error was 0.33 eV (29% of the mean size) in rev-vdW-DF2, 0.49 (43%) in r²SCAN+rVV10, 0.33 (29%) in optB88-vdW and 0.29 (25%) in RPBE. In rev-vdW-DF2, all of them were too strong. RPBE's error is mostly that of NH₃ and two alkanes, which it binds too weakly or not at all. In rev-vdW-DF2, 7 differences between them of over 0.2 eV (0.61 on average) were 25% off, and 100% had the right sign. So rev-vdW-DF2 missed our pass mark (0.2 eV and 25%, with differences under 50% off and 85% right in sign). Trends between faces are barely tested. No measured case had a halogen, a precursor or a large ligand, or was on Mo or a compound. In all 26 whole reactions that were checked against tabulated enthalpies (of metal halides, carbonyls and RuO₄), all four methods put the way from the gaseous precursor to the film too far uphill, by a mean 1.6 to 1.9 eV a molecule (47% to 57% of the mean size). Their spread doesn't show this error, and how it's shared among the steps is unknown."], "members": [{"member": "HfN(100)", "rev-vdW-DF2": 0.89, "r²SCAN+rVV10": 0.76, "optB88-vdW": 0.79, "RPBE": 0.5}, {"member": "HfSi(210)", "rev-vdW-DF2": 0.38, "r²SCAN+rVV10": 0.5, "optB88-vdW": 0.41, "RPBE": 0.34}], "agreement": {"margin": 0.05, "all methods but RPBE": {"on_each_member's_sign": {"agree": 2, "disagree": 0}, "on_each_pair's_order": {"agree": 1, "disagree": 0}}, "all methods": {"on_each_member's_sign": {"agree": 2, "disagree": 0}, "on_each_pair's_order": {"agree": 1, "disagree": 0}}, "r²SCAN+rVV10 against rev-vdW-DF2": {"on_each_member's_sign": {"agree": 2, "disagree": 0}, "on_each_pair's_order": {"agree": 1, "disagree": 0}, "mean_difference": -0.005, "mean_absolute_difference_as_percent_of_the_mean_size": 19.7, "mean_absolute_difference_in_changes_between_members_as_percent_of_their_mean_size": 49.0}, "optB88-vdW against rev-vdW-DF2": {"on_each_member's_sign": {"agree": 2, "disagree": 0}, "on_each_pair's_order": {"agree": 1, "disagree": 0}, "mean_difference": -0.035, "mean_absolute_difference_as_percent_of_the_mean_size": 10.2, "mean_absolute_difference_in_changes_between_members_as_percent_of_their_mean_size": 25.5}, "RPBE against rev-vdW-DF2": {"on_each_member's_sign": {"agree": 2, "disagree": 0}, "on_each_pair's_order": {"agree": 1, "disagree": 0}, "mean_difference": -0.215, "mean_absolute_difference_as_percent_of_the_mean_size": 33.9, "mean_absolute_difference_in_changes_between_members_as_percent_of_their_mean_size": 68.6}}}, {"quantity": "the barrier, as the rise from the reactants to the highest of them, the top and the products, in eV", "methods_and_checks": ["Plane-wave PAW DFT. rev-vdW-DF2 made the structures and vibrations, from starts that learned potentials proposed, and r²SCAN+rVV10, optB88-vdW and RPBE are single points on those structures. optB88-vdW is close kin to rev-vdW-DF2, so their agreement shows little, and RPBE has no dispersion, so it binds large fragments too weakly. A star marks what is adsorbed. Each fragment is alone in its cell on a clean face, where a film that grows is crowded and rough. Energies are electronic, with no zero-point energy unless they say so. Against 15 barriers of small molecules on Ru, Rh, Ir and NiAl, derived from measurements (three are those of functionals that match molecular beams, one of them RPBE), the mean absolute error was 0.41 eV (46% of the mean size) in rev-vdW-DF2, 0.50 (55%) in r²SCAN+rVV10, 0.35 (39%) in optB88-vdW and 0.16 (18%) in RPBE. On average rev-vdW-DF2 put the 7 from the gas 0.56 eV (77%) too low, the 5 splittings on the surface 0.29 eV (31%) too low and the 3 recombinations 0.28 eV (22%) too high. In rev-vdW-DF2, 29 differences between them of over 0.2 eV (0.87 on average) were 58% off, and 86% had the right sign. So rev-vdW-DF2 missed our pass mark (0.2 eV and 25%, with differences under 50% off and 85% right in sign). RPBE met it. Trends between faces are barely tested. No measured case had a halogen, a precursor or a large ligand, or was on Mo or a silicide. In all 26 whole reactions that were checked against tabulated enthalpies (of metal halides, carbonyls and RuO₄), all four methods put the way from the gaseous precursor to the film too far uphill, by a mean 1.6 to 1.9 eV a molecule (47% to 57% of the mean size). Their spread doesn't show this error, and how it's shared among the steps is unknown."], "members": [{"member": "HfN(100)", "note": "On the lowest proposed path DFT couldn't converge this step's saddle, so the barrier is only an estimate, which may be too high or too low.", "r²SCAN+rVV10": 3.02, "optB88-vdW": 2.83, "RPBE": 2.78}, {"member": "HfSi(210)", "r²SCAN+rVV10": 1.49, "optB88-vdW": 1.38, "RPBE": 1.28}]}]}